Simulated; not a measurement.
{"formula": "CdZnTeSe", "space_group": "Cc", "property": "band gap", "method": {"name": "HSE06, without phonons or spin–orbit coupling, but for the values that name the coupling", "program": "our DFT code", "known_error": "In our tests on 150 semiconductors to which it gave 1 to 4 eV, HSE06 missed the measured gap by 0.3 eV on average, and was up to about 1 eV too narrow in ionic ones."}, "notes": ["The change that spin–orbit coupling makes to the gap is from HSE06 made self-consistent with it.", "In our tests on 16 gaps under 4 eV, HSE06 with the coupling was 0.2 eV narrower than measured on average, and it can be 1 eV narrower in an ionic crystal."], "values": {"band_gap_eV": 1.77, "gap_type": "direct", "valence_top_at": "Γ", "conduction_bottom_at": "Γ", "least_direct_gap_eV": 1.77, "band_gap_with_spin_orbit_eV": 1.58, "least_direct_gap_with_spin_orbit_eV": 1.58}, "structure": {"cell": {"a": 8.637, "b": 8.634, "c": 7.363, "beta": 125.16}, "sites": [["Cd", "4a", 0, 0.1352, 0], ["Zn", "4a", 0.023, 0.3875, 0.4997], ["Te", "4a", 0.1517, 0.1377, 0.7501], ["Se", "4a", 0.1255, 0.3885, 0.2497]], "relaxed_in": "r²SCAN+rVV10", "starting_structure": "a calculated one from the Open Quantum Materials Database"}, "ground_state": {"method": "r²SCAN+rVV10", "program": "our DFT code", "energy_above_hull_meV_per_atom": 35, "band_gap_eV": 1.3, "band_gap_with_spin_orbit_eV": 1.14, "magnetic_order": "none"}, "repeats": [{"of": "relaxation and ground state", "report": ["VASP relaxed CdZnTeSe again in r²SCAN+rVV10, from our DFT code's structure but with its own starting spins, with VASP's own PAW files and energies of the elements. Our DFT code's values are in brackets.", "It has space group Cc, with a = 8.640 Å (8.637 Å), b = 8.640 Å (8.634 Å), c = 7.365 Å (7.363 Å), β = 125.17° (125.16°), and no atom shifted by more than 0.003 Å within the cell.", "Formation energy: −0.638 eV per atom (−0.638).", "Volume: 28.09 Å³ per atom (28.06).", "Gap in HSE06: 1.74 eV (1.77).", "Gap in r²SCAN+rVV10: 1.28 eV (1.30).", "For the gap, VASP ran HSE06 on a coarse k-mesh. Its gap is corrected by the change in our DFT code's from that mesh to the ground state's, which is −0.02 eV."], "run_times": {"this_calculation": ["The learned potential PET-OMat, finite-difference Hessian to precondition DFT's relaxation (8 atoms): 9 s on 4 vCPUs (Intel Xeon).", "Our DFT code, HSE06 single point with band energies (8 atoms, 12 k-points, bands at 1 k-point): 12 s on 16 vCPUs (AMD EPYC)."]}}], "run_times": {"this_property": ["Our DFT code, HSE06 single point, 2 runs (8 atoms): 10 s (16 k-points) and 13 s (75 k-points) on 16 vCPUs (AMD EPYC).", "Our DFT code, HSE06+SOC single point (8 atoms, 16 k-points): 34 s on 16 vCPUs (AMD EPYC).", "Together these used 15 vCPU-minutes."]}}